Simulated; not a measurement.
{"formula": "TiTe2", "space_group": "R-3m", "property": "optical response and colour of a metal", "method": {"name": "r²SCAN+rVV10", "program": "dft", "known_error": "In our tests on 21 metals, its reflectance near 633 nm missed the measured one by 4 percentage points in the median, but by 19 to 28 in copper, TiN and AuAl₂, and in an earlier test by 38 in VN."}, "notes": ["The spectrum is that of independent particles, without local fields or spin–orbit coupling. The free electrons' damping isn't calculated, but taken as 0.1 eV. The transitions between bands are smeared by 0.1 eV, and their lifetimes, which would smooth peaks and dips, are left out.", "A reflectance is a flat surface's at normal incidence, and the colour is that of its mirror reflection in daylight. They and ε are means over polarisations. The film is free-standing and has that mean ε, and the sunlight is AM1.5G. The sphere is far smaller than the wavelength, and a value for a range is a mean over photon energy. The dip is the lowest clear local minimum from 390 to 750 nm, and its place is only rough.", "Local fields would change ε most for light polarised perpendicular to its layers.", "The lowest plasmon is taken as the first energy at which ε₁ rises through zero with an ε₂ under 2, or under 5 if that zero is sharp. The strongest peak of energy loss can lie far higher."], "caution": "The crystal's structure or ground state is in some doubt; see the notes after the results.", "values": {"unscreened_plasma_energy_of_free_electrons_eV": 2.67, "least_unscreened_plasma_energy_over_polarisations_eV": 0.81, "polarisation_of_plasmon_and_onset": "across c", "lowest_plasmon_eV": 5.97, "interband_onset_eV": null, "reflectance_percent": {"450 nm": 34, "550 nm": 35, "633 nm": 28, "650 nm": 28}, "permittivity_at_633_nm": {"ε1": 6.1, "ε2": 5.5}, "dip_in_reflectance": {"wavelength_nm": 640, "reflectance_percent": 28}, "interband_ε2": {"0.5 eV": 8.2, "0.75 eV": 25, "1 eV": 33, "1.25 eV": 14, "1.5 eV": 7.7, "2 eV": 5.7, "3 eV": 11, "5 eV": 7.0}, "colour_CIELAB": {"L*": 64, "a*": -3, "b*": -2, "C*": 4}, "sunlight_absorbed_by_an_opaque_piece_percent": 57, "daylight_through_a_10_nm_film_percent": 47, "width_of_hyperbolic_range_eV": 0.14, "absorption_of_a_small_sphere_in_water_um2_per_um3": {"400 to 700 nm": 12, "700 to 1350 nm": 8.6}, "mean_interband_ε2_from_800_to_2500_nm": 20}, "structure": {"cell": {"a": 3.766, "c": 20.709}, "sites": [["Ti", "3a", 0, 0, 0], ["Te", "6c", 0, 0, 0.2507]], "relaxed_in": "r²SCAN+rVV10", "starting_structure": "a calculated one from the Alexandria database"}, "ground_state": {"method": "r²SCAN+rVV10", "program": "dft", "energy_above_hull_meV_per_atom": 12, "magnetic_order": "none"}, "notes_on_the_results": {"notes": ["The free electrons' plasma energy is 2.67 eV (3.2 across c and 0.8 along c). The plasmon is given for light polarised across c, where the crystal conducts best. That polarisation's ε₁ first rises through zero at 0.50 eV, but with an ε₂ of 17 that is too damped to count as a plasmon. The lowest zero that is sharp, or has little loss, is the plasmon at 5.97 eV. By axis, the lowest plasmons are: 5.97 eV (a zero at 0.50 eV is too damped) across c and none under 8 eV (a zero at 0.17 eV is too damped) along c.", "Up to 8 eV, the mean ε₂ of the transitions between bands has local peaks of 36 at 0.9 eV and 15 at 3.3 eV. For light polarised across c, the ε₂ of the transitions between bands is already over 1 at 0.3 eV, the lowest energy that is looked at, so no onset is given. A clear window, in which it stays under 1 just above the plasmon, is looked for only where the plasmon lies under 5 eV.", "At 633 nm, depending on the polarisation, it reflects 26% across c and 32% along c, a contrast of 6 points.", "Between 0.5 and 5 eV, a small sphere of it in water absorbs with its most prominent peak at 1.71 eV, where its cross-section for each volume is 19 μm² per μm³ and ε is −1.5 + 6.4i for the polarisation that absorbs most. By 5 eV that cross-section has risen further, to 74. The sphere's plasmon needs ε₁ near −3.5 and a small ε₂.", "From 0.3 eV, the lowest energy that is looked at, to 0.44 eV the crystal is hyperbolic: ε₁ is negative for one polarisation and positive for another, and in both larger in size than ε₂. The loss matters least at 0.36 eV, where ε is −50 + 28i across c and 14 + 1.9i along c. Its upper end is set by the negative ε₁, and just beyond it ε is −14 + 17i across c.", "The remaining notes are on the crystal's structure and ground state.", "The crystal's relaxation began in space group C2/m with 3 atoms in the primitive cell, and ended within 0.03 Å of the higher symmetry of space group R-3m.", "The crystal lies 12 meV per atom above another structure of this formula, in space group P-3m1."]}, "run_times": {"this_property": ["r²SCAN+rVV10 single point with independent-particle optics (3 atoms, 720 k-points, 29 empty bands): 20 min on 4 vCPUs (AMD EPYC)."]}}